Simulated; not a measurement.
{"reaction": "In(CF3)Cl2 → InCl2 + CF3", "what": "Loss of CF3 from dichloro(trifluoromethyl)indium as a radical, in the gas", "ligands": {"CF3": "trifluoromethyl"}, "about": "Each species is calculated as one uncharged molecule in vacuum, in its lowest form found, whatever its form in a real solid, liquid or vapour. Molecules are chosen to fill series, and some have never been made.", "series": ["Loss of CF3 from M(CF3)Cl2 as a radical, in the gas", "Loss of X from InCl2X as a radical, in the gas", "Loss of CF3 from In(CF3)Z2 as a radical, in the gas"], "method": {"program": "The DFT code, in Gaussian basis sets, with all electrons and scalar relativity (X2C).", "structures": "Shapes, conformers and spins were searched with the learned potential OrbMol-v2. The lowest few of each spin were then relaxed in PBE0-D3(BJ), which also gave the harmonic vibrations. That used x2c-TZVPPall on C and H, and the energies' basis on other atoms.", "energies": "Single points on those structures, each with a search for lower electronic states, in x2c-TZVPPall (quadruple zeta from K on) with added diffuse functions, and with no counterpoise correction. Open shells are unrestricted, and so is a singlet where that lowers it. Each species has the spin that is lowest in ωB97M-V, which is the main method. ωB97M(2) is a double hybrid.", "CCSD(T)": "On restricted Hartree–Fock orbitals, in x2c-TZVPPall, plus MP2's change on going to x2c-QZVPPall with added diffuse functions. Hf to Hg instead have cc-pwCVTZ-PP and cc-pwCVQZ-PP, with core potentials. The valence is correlated, with any shells just under it, and the rest is frozen. It isn't extrapolated to a complete basis.", "thermal_terms": "An ideal gas at 1 bar, of rigid rotors with PBE0-D3(BJ)'s unscaled harmonic vibrations. The entropy of modes under about 100 cm⁻¹ is damped by Grimme's formula. Only one conformer counts, so entropies and free energies of floppy molecules are rough. All the methods share these terms, and the spin–orbit shift.", "charges_and_bond_orders": "Intrinsic charges and spin populations come from the DFT code's own form of intrinsic atomic orbitals, and bond orders are Wiberg–Mayer indices in similar orbitals.", "spin_orbit_coupling": "Its shift is that of self-consistent two-component PBE0, in a triple-zeta basis with spin–orbit core potentials on heavy atoms. A light degenerate radical has its first-order lowering instead, and a free F, Cl or Br atom has its hydride's shift plus that lowering (an atom's from the DFT code's built-in PBE atom)."}, "check_against_measurements": "This reaction counts as unchecked, as the check had too few cases like it. On 36 measured main-group bond enthalpies (nearly all to H, halogens or alkyls, and none of them to Ga or In), ωB97M-V is off by a mean of 10 kJ/mol (3.1%), and passes the marks that were set beforehand.", "check_of_the_search": "Of 139 random reactions that were searched again, with 2.5 times the effort and other random starts, 0 of 263 species and 2 of 32 saddles came out over 4 kJ/mol lower. The largest fall in a barrier was 41 kJ/mol (13%). The reaction enthalpies moved by a mean of 0.1 kJ/mol (0.04%). That leaves out 1 whose repeat hadn't ended.", "products_less_reactants": {"enthalpy_at_298_K_kJ_per_mol": {"ωB97M-V": 234.8, "PBE0-D3(BJ)": 211.2, "r²SCAN-D4": 203.9, "ωB97M(2)": 231.0, "CCSD(T)": 227.9}, "agreement": "The 5 values agree on its sign. They span 31 kJ/mol, or 13% of ωB97M-V's.", "its_parts_kJ_per_mol": {"ωB97M-V electronic energy": 239.2, "spin–orbit shift": 0.2, "PBE0-D3(BJ) zero-point energy": -3.8, "heating to 298 K": -0.8}, "PBE0-D3(BJ)_entropy_at_298_K_J_per_mol_K": 168, "ωB97M-V_Gibbs_energy_at_1_bar_kJ_per_mol": {"298 K": 185, "500 K": 149, "700 K": 113}, "D3(BJ)_dispersion's_part_of_PBE0's_value_kJ_per_mol": 5.5}, "the_broken_bond_in_PBE0-D3(BJ)": {"ligand": "CF3", "distances_Å": {"In–C": 2.21}, "bond_order": 0.73, "relaxed_force_constant_N_per_m": 172, "ligand's_intrinsic_charge_e": -0.25, "ligand's_Bader_charge_e": -0.39, "electronic_energy_to_part_the_unrelaxed_fragments_kJ_per_mol": 233, "their_relaxation_afterwards_kJ_per_mol": {"the rest": -3, "the ligand": -15}}, "ceilings_on_the_rate": {"method": "A rough ceiling, as no path was searched: the equilibrium constant, times the rate at which the two products would rejoin if every collision of hard spheres 5 Å across did so, and at most kT/h. A barrier to rejoining, a change of spin or the need to line up makes the real rate lower, perhaps by powers of ten. It's the forward rate alone, in the high-pressure limit, so a small molecule at a reactor's pressure can be far slower, and a surface far faster. The rates aren't checked against measurements, and an error of 10 kJ/mol changes one 8-fold at 300 °C. The methods share their entropies, whose error can be tenfold too, and isn't in the spread.", "200 °C": {"log10_of_the_rate_per_s": {"ωB97M-V": -7.2, "PBE0-D3(BJ)": -4.6, "r²SCAN-D4": -3.8, "ωB97M(2)": -6.8, "CCSD(T)": -6.4}, "spread_across_methods_in_powers_of_ten": 3.4, "in_ωB97M-V": {"set_by": "the products' parting", "ΔH_kJ_per_mol": 232, "log10_of_the_prefactor_of_exp(−ΔH/RT)_per_s": 18.4}}, "300 °C": {"log10_of_the_rate_per_s": {"ωB97M-V": -2.7, "PBE0-D3(BJ)": -0.5, "r²SCAN-D4": 0.1, "ωB97M(2)": -2.3, "CCSD(T)": -2.0}, "spread_across_methods_in_powers_of_ten": 2.8, "in_ωB97M-V": {"set_by": "the products' parting", "ΔH_kJ_per_mol": 230, "log10_of_the_prefactor_of_exp(−ΔH/RT)_per_s": 18.3}}, "400 °C": {"log10_of_the_rate_per_s": {"ωB97M-V": 0.5, "PBE0-D3(BJ)": 2.3, "r²SCAN-D4": 2.9, "ωB97M(2)": 0.8, "CCSD(T)": 1.0}, "spread_across_methods_in_powers_of_ten": 2.4, "in_ωB97M-V": {"set_by": "the products' parting", "ΔH_kJ_per_mol": 229, "log10_of_the_prefactor_of_exp(−ΔH/RT)_per_s": 18.2}}}, "species": [{"species": "In(CF3)Cl2", "name": "dichloro(trifluoromethyl)indium", "formula": "CCl2F3In", "spin": "singlet", "starts_relaxed": {"by the learned potential": 24, "by DFT, until clearly higher": 4}, "in_PBE0-D3(BJ)": {"bonds_to_the_centre": [{"ligand": "CF3", "count": 1, "distances_Å": {"In–C": 2.21}, "bond_order": 0.73, "relaxed_force_constant_N_per_m": 172, "ligand's_intrinsic_charge_e": -0.25}, {"ligand": "Cl", "count": 2, "distances_Å": {"In–Cl": 2.304}, "bond_order": 0.93, "relaxed_force_constant_N_per_m": 223, "ligand's_intrinsic_charge_e": -0.35}], "angles_degrees": {"C–In–Cl": [122], "Cl–In–Cl": [116]}, "centre's_charge_e": {"intrinsic": 0.96, "Bader": 1.51}, "dipole_moment_D": 0.46, "highest_filled_level_eV": -9.02, "orbital_gap_eV": 6.5, "zero_point_energy_kJ_per_mol": 40.6, "entropy_at_298_K_J_per_mol_K": 408, "strongest_harmonic_infrared_bands_[cm⁻¹,km/mol]": [[369, 48], [385, 72], [1126, 303], [1137, 325], [1146, 206]], "atoms_Å": "In 0.000 0.000 0.000; F 1.766 0.123 -2.376; C 0.878 -0.755 -1.883; F 1.523 -1.914 -1.699; F -0.048 -0.957 -2.826; Cl -2.061 1.028 0.063; Cl 1.110 -0.188 2.010"}}, {"species": "InCl2", "name": "indium dichloride", "formula": "Cl2In", "spin": "doublet", "⟨S²⟩_in_ωB97M-V": 0.755, "starts_relaxed": {"by the learned potential": 8, "by DFT, until clearly higher": 3}, "in_PBE0-D3(BJ)": {"bonds_to_the_centre": [{"ligand": "Cl", "count": 2, "distances_Å": {"In–Cl": 2.352}, "bond_order": 0.95, "relaxed_force_constant_N_per_m": 178, "ligand's_intrinsic_charge_e": -0.36}], "angles_degrees": {"Cl–In–Cl": [119]}, "centre's_charge_e": {"intrinsic": 0.72, "Bader": 1.12}, "centre's_intrinsic_spin_population": 0.67, "dipole_moment_D": 2.57, "highest_filled_level_eV": -7.11, "orbital_gap_eV": 2.65, "zero_point_energy_kJ_per_mol": 4.5, "entropy_at_298_K_J_per_mol_K": 312, "strongest_harmonic_infrared_bands_[cm⁻¹,km/mol]": [[320, 19], [349, 82]], "atoms_Å": "In 0.000 0.000 0.000; Cl -2.211 -0.617 0.513; Cl 1.285 -1.389 -1.397"}}, {"species": "CF3", "name": "trifluoromethyl radical", "formula": "CF3", "smiles": "F[C](F)F", "spin": "doublet", "⟨S²⟩_in_ωB97M-V": 0.752}], "run_times": ["search over shapes, conformers and spins, with the learned potential OrbMol-v2, 3 runs (3 to 7 atoms): 12 to 33 s each on 4 vCPUs (AMD EPYC).", "PBE0-D3(BJ) relaxations and vibrations, in the DFT code, 3 runs (3 to 7 atoms): 25 to 563 s each on 4 vCPUs (AMD EPYC).", "single points in four functionals, with PBE0's charges and bond orders, in the DFT code, 3 runs (3 to 7 atoms): 10 to 95 s each on 4 vCPUs (AMD EPYC).", "PBE0 single points without and with spin–orbit coupling, in the DFT code, 3 runs (3 to 7 atoms): 5 to 23 s each on 4 vCPUs (AMD EPYC).", "CCSD(T) in a triple-zeta basis, and MP2 in a quadruple-zeta one, in the DFT code (7 atoms): 76 s on 16 vCPUs (AMD EPYC).", "CCSD(T) in a triple-zeta basis, and MP2 in a quadruple-zeta one, in the DFT code (3 atoms): 14 s on 8 vCPUs (AMD EPYC).", "CCSD(T) in a triple-zeta basis, and MP2 in a quadruple-zeta one, in the DFT code (4 atoms): 17 s on 4 vCPUs (AMD EPYC).", "PBE0-D3(BJ) single points of the two unrelaxed fragments, in the DFT code (3 atoms): 8 s on 4 vCPUs (AMD EPYC)."]}